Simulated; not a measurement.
{"formula": "RuCd2H6", "space_group": "Fm-3m", "property": "band gap", "method": {"name": "HSE06, without phonons or spin–orbit coupling, but for the values that name the coupling", "program": "dft", "known_error": "In our tests on 13 compounds of Ru, Rh or Os without moments, to which it gave under 2.3 eV, HSE06's gap was always wider than the measured one, by 0.35 eV on average."}, "notes": ["If this gap lies between the filled and the empty d levels of Ru, excitations within that shell can absorb light far below it.", "HSE06's band edges were sought on its k-mesh, at points where the ground state's bands lie at or near their edges, and where its own levels pointed to a narrower gap. So a place that symmetry doesn't fix is usually taken from those bands, and is only rough.", "Coordinates of k are in the reciprocal axes of the conventional cell."], "caution": "The crystal's structure or ground state is in some doubt; see the notes after the results.", "values": {"band_gap_eV": 3.92, "gap_type": "indirect", "valence_top_at": "near k = (0.25, 0.25, 0.25)", "conduction_bottom_at": "L", "least_direct_gap_eV": 4.18, "least_direct_gap_at": "near k = (0.67, 0, 0)", "band_gap_with_spin_orbit_eV": 3.87}, "structure": {"cell": {"a": 6.875}, "sites": [["Ru", "4a", 0, 0, 0], ["Cd", "8c", 0.25, 0.25, 0.25], ["H", "24e", 0.2437, 0, 0]], "relaxed_in": "r²SCAN", "starting_structure": "a calculated one from the Alexandria database"}, "ground_state": {"method": "r²SCAN", "program": "dft", "energy_above_hull_meV_per_atom": 8, "band_gap_eV": 3.19, "magnetic_order": "none"}, "notes_on_the_results": {"notes": ["The gap with spin–orbit coupling is HSE06's, less the 0.05 eV that the coupling takes from the gap in r²SCAN on this structure.", "The remaining notes are on the crystal's structure and ground state.", "The crystal lies 8 meV per atom above another structure of this formula, one from our own calculations in space group R-3."]}, "run_times": {"this_property": ["HSE06 single point with band energies (9 atoms, 4×4×4 k-mesh, bands at 3 k-points): 8 s on 16 vCPUs (Intel Xeon).", "r²SCAN+SOC single point with band energies (9 atoms, 5×5×5 k-mesh, with a search for the band edges over many further k-points): 5 s on 16 vCPUs (Intel Xeon).", "Together these used 3.5 vCPU-minutes.", "Of these, the runs added for a study of the band edges with spin–orbit coupling (methods run: r²SCAN+SOC) used 80 vCPU-seconds.", "A calculation may also rest on runs that weren't added for it."]}}